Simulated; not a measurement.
{"formula": "Au8Zn3Al2", "space_group": "Cmmm", "property": "optical response and colour of a metal", "method": {"name": "r²SCAN", "program": "dft", "known_error": "In our tests on 21 metals, its reflectance near 633 nm missed the measured one by 4 percentage points in the median, but by 19 to 28 in copper, TiN and AuAl₂, and in an earlier test by 38 in VN."}, "notes": ["The spectrum is that of independent particles, without local fields or spin–orbit coupling. The free electrons' damping isn't calculated, but taken as 0.1 eV. The transitions between bands are smeared by 0.1 eV, and their lifetimes, which would smooth peaks and dips, are left out.", "A reflectance is a flat surface's at normal incidence, and the colour is that of its mirror reflection in daylight. They and ε are means over polarisations. The film is free-standing and has that mean ε, and the sunlight is AM1.5G. The sphere is far smaller than the wavelength, and a value for a range is a mean over photon energy.", "r²SCAN puts the filled d bands of Au too high, so any transitions from them begin too low, in a true metal by some tenths of an eV.", "The lowest plasmon is taken as the first energy at which ε₁ rises through zero with an ε₂ under 2, or under 5 if that zero is sharp."], "values": {"unscreened_plasma_energy_of_free_electrons_eV": 6.79, "least_unscreened_plasma_energy_over_polarisations_eV": 6.21, "polarisation_of_plasmon_and_onset": "along c", "lowest_plasmon_eV": null, "interband_onset_eV": null, "reflectance_percent": {"450 nm": 69, "550 nm": 75, "633 nm": 78, "650 nm": 78}, "permittivity_at_633_nm": {"ε1": -20, "ε2": 15}, "interband_ε2": {"0.5 eV": 89, "0.75 eV": 55, "1 eV": 42, "1.25 eV": 33, "1.5 eV": 25, "2 eV": 14, "3 eV": 6.6, "5 eV": 4.3}, "plasmonic_quality_−ε1/ε2_at_633_nm": 1.3, "colour_CIELAB": {"L*": 90, "a*": -1, "b*": 5, "C*": 5}, "sunlight_absorbed_by_an_opaque_piece_percent": 22, "daylight_through_a_10_nm_film_percent": 26, "width_of_hyperbolic_range_eV": 0.0, "absorption_of_a_small_sphere_in_water_um2_per_um3": {"400 to 700 nm": 17, "700 to 1350 nm": 2.4}, "mean_interband_ε2_from_800_to_2500_nm": 45}, "structure": {"cell": {"a": 7.365, "b": 13.282, "c": 4.573}, "sites": [["Au", "4i", 0, 0.1772, 0], ["Au", "4i", 0, 0.3877, 0], ["Au", "8q", 0.2026, 0.1118, 0.5], ["Zn", "2c", 0.5, 0, 0.5], ["Zn", "4g", 0.187, 0, 0], ["Al", "4j", 0, 0.2793, 0.5]], "relaxed_in": "r²SCAN", "starting_structure": "a calculated one from the Alexandria database"}, "ground_state": {"method": "r²SCAN", "program": "dft", "energy_above_hull_meV_per_atom": 34, "magnetic_order": "none"}, "notes_on_the_results": {"notes": ["The free electrons' plasma energy is 6.79 eV (6.2 along a, 6.5 along b and 7.6 along c). The plasmon is given for light polarised along c, where the crystal conducts best. That polarisation's ε₁ first rises through zero at 8.12 eV, but with an ε₂ of 2.8 that is too damped to count as a plasmon. With such a loss a zero counts only if its width is under a fifth of its energy, and this one's width is more than that energy. That polarisation has no plasmon up to 22 eV.", "For light polarised along c, the ε₂ of the transitions between bands is already over 1 at 0.3 eV, the lowest energy that is looked at, so no onset is given.", "At 633 nm, depending on the polarisation, it reflects 78% along a, 75% along b and 80% along c, a contrast of 4 points by the unrounded values.", "The absorption of a small sphere of it in water has no strong, clear peak between 0.5 and 5 eV, but rises to 105 μm² per μm³ by 5 eV. The sphere's plasmon needs ε₁ near −3.5 and a small ε₂.", "From 6.53 eV to 8 eV, the highest that is looked at, ε₁ is negative for one polarisation and positive for another. But to count as hyperbolic it has to be larger in size than ε₂ in both, and no such range is 0.05 eV wide. Within that stretch it comes nearest at 7.87 eV, where ε is 0.06 + 3.1i along a, 0.20 + 3.1i along b and −0.19 + 2.8i along c."]}, "run_times": {"this_property": ["r²SCAN single point with independent-particle optics (13 atoms, 288 k-points, 144-point k-mesh for the optics, 168 bands, k·p interpolation between the k-points): 3.6 min on 4 vCPUs (Intel Xeon)."]}}